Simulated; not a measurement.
{"formula": "CuAl", "space_group": "P2_13", "property": "electric field gradients and quadrupole couplings", "method": {"name": "r²SCAN", "program": "dft", "known_error": "In our tests on 74 crystals, 83 quadrupole couplings of various elements lay typically 10% from the measured ones, and within 25% four times in five, though small ones can be far off."}, "notes": ["The gradients are for atoms at rest. Vzz is the tensor's principal value of largest size. A coupling is the size of eQVzz/h, for the isotope's tabulated quadrupole moment Q (Stone, IAEA, INDC(NDS)-0833, 2021)."], "caution": "Some of these results are doubtful; see the notes after them.", "structure": {"cell": {"a": 4.741}, "sites": [["Cu", "4a", 0.1007, 0.1007, 0.1007], ["Al", "4a", 0.4005, 0.4005, 0.4005]], "relaxed_in": "r²SCAN", "starting_structure": "a calculated one from the Alexandria database"}, "values": {"sites": {"Cu": {"Vzz_1e21_V_per_m2": -1.27, "asymmetry": 0.0, "Vzz_axis": "along ⟨111⟩ (towards a neighbouring Al)", "isotope": "63Cu", "quadrupole_coupling_size_MHz": 6.76, "highest_NQR_line_MHz": 3.38}, "Al": {"Vzz_1e21_V_per_m2": -1.16, "asymmetry": 0.0, "isotope": "27Al", "quadrupole_coupling_size_MHz": 4.11, "highest_NQR_line_MHz": 1.23}}}, "ground_state": {"method": "r²SCAN", "program": "dft", "energy_above_hull_meV_per_atom": 72, "magnetic_order": "none"}, "notes_on_the_results": {"notes": ["Among the atoms of Cu, Vzz lies along 4 different directions.", "By Löwdin's projections, Cu's d orbitals hold 9.71 electrons, and dxy + dx²−y² − (dxz + dyz)/2 − dz² is +0.03, with z along the axis of Vzz. These counts move charge from anions to cations, so they compare only between sites with like neighbours, and to about 0.03 electron. A positive imbalance makes Vzz more positive, but uneven p orbitals, which aren't counted, often outweigh it.", "At Al, a coarser mesh of k-points may change the gradient by up to a quarter, or by 0.04 × 10²¹ V/m² where it is small.", "The remaining notes are on the crystal's structure and ground state.", "The crystal lies 72 meV per atom above another structure of this formula, a measured one (COD 9017528) in space group C2/m."]}, "run_times": {"this_property": ["r²SCAN single point with electric field gradients (8 atoms, 3,456 k-points): 10 s on 16 vCPUs (AMD EPYC).", "r²SCAN single point with electric field gradients (8 atoms, 2,000 k-points): 19 s on 4 vCPUs (AMD EPYC).", "r²SCAN single point (8 atoms, 864 k-points): 16 s on 4 vCPUs (AMD EPYC).", "Together these used 5.0 vCPU-minutes."]}}